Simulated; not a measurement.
{"formula": "RbBaSiO3(OH)", "space_group": "P2_1", "property": "relaxed structure and formation energy", "method": {"name": "r²SCAN", "program": "dft", "known_error": "On oxides and halides in our tests, it missed measured formation enthalpies by 0.07 eV per atom and volumes by 1% on average. Its competing phases and elements may have used any of our builds. Put on one zero, their energies agreed within 0.13 meV per atom in nine of ten, but about one magnetic run in fifty ended in another state."}, "notes": ["A learned potential took the relaxation's first steps, and DFT finished it. No distortion of lower symmetry was looked for, except any that an order of spins or orbitals brings, so the crystal may be unstable against one.", "The hull is built from a list of measured and predicted phases of these elements, in the same method. Most of those were relaxed by a learned potential and then loosely by DFT, which in a few left the potential's cell as it was.", "A label such as O1 counts that element's sites, in the structure's order.", "Our list of phases has no other structure of this formula, so none was compared.", "The relaxed crystal is itself among the listed phases, one from the Materials Project.", "The gap in r²SCAN is typically 20 to 30% too narrow, by our tests."], "values": {"formation_energy_eV_per_atom": -2.552, "energy_above_hull_meV_per_atom": 26, "cohesive_energy_eV_per_atom": 5.2, "band_gap_eV": 4.53, "gap_is_direct": true, "least_direct_gap_eV": 4.53, "density_g_per_cm3": 4.14, "volume_Å3_per_atom": 15.84, "magnetic_order": "none", "dimensions_of_bonding": 3, "is_polar": true, "nearest_neighbours_Å": {"H–O": 1.0, "Si–O": 1.62, "Ba–O": 2.62, "Rb–O": 2.78}, "neighbours": {"Rb": "10 O at 2.78 to 3.55 Å and 1 Si at 3.37 Å [1 more O at 4.24 Å]", "Ba": "6 O at 2.62 to 2.86 Å [BaO₆ octahedron, angles 74 to 107°]", "H": "1 O at 1.00 Å, facing 1 O at 1.73 Å (O–H···O 176°)", "Si": "4 O (2 at 1.62, 1 at 1.63 and 1 at 1.72 Å) [SiO₄ tetrahedron, angles 105 to 114°]", "O1": "1 Si at 1.63 Å, 1 Ba at 2.62 Å and 2 Rb at 2.84 and 3.15 Å", "O2": "1 H at 1.00 Å, 1 Si at 1.72 Å, 1 Ba at 2.86 Å and 3 Rb (1 at 2.91, 1 at 3.20 and 1 at 3.46 Å)", "O3": "1 Si at 1.62 Å, 2 Ba at 2.74 and 2.79 Å and 2 Rb at 3.01 and 3.12 Å", "O4": "1 Si at 1.62 Å, 2 Ba at 2.65 Å and 2 Rb at 2.78 and 3.14 Å"}, "shortest_distances_of_other_pairs_Å": {"Rb–Ba": 3.79, "Ba–Si": 3.83}, "lowest_mixture_of_other_formulas": [{"formula": "Ba2SiO4", "space_group": "Pnma", "share_of_atoms": 0.375, "formation_energy_eV_per_atom": -3.263, "structure_is_from": "the Materials Project"}, {"formula": "Rb4BaSi3O9", "space_group": "Ama2", "share_of_atoms": 0.304, "formation_energy_eV_per_atom": -2.726, "structure_is_by_analogy": true}, {"formula": "RbOH·H2O", "space_group": "Cmc2_1", "share_of_atoms": 0.214, "formation_energy_eV_per_atom": -1.292, "structure_is_from": "the Materials Project"}, {"formula": "RbSiO2(OH)", "space_group": "Aem2", "share_of_atoms": 0.107, "formation_energy_eV_per_atom": -2.337, "structure_is_by_analogy": true}], "energy_above_that_mixture_meV_per_atom": 26}, "structure": {"cell": {"a": 5.906, "b": 8.149, "c": 5.964, "beta": 117.98}, "sites": [["Rb", "2a", 0.1346, 0, 0.2888], ["Ba", "2a", 0.4839, 0.2553, 0.9937], ["H", "2a", 0.0153, 0.2835, 0.4504], ["Si", "2a", 0.1947, 0.5182, 0.3779], ["O", "2a", 0.0078, 0.1694, 0.6921], ["O", "2a", 0.0095, 0.3438, 0.3023], ["O", "2a", 0.3464, 0.5141, 0.2118], ["O", "2a", 0.3822, 0.5079, 0.6818]], "relaxed_in": "r²SCAN", "before_relaxation": {"source": "a calculated one from the Materials Project", "space_group": "P2_1", "cell": {"a": 5.98, "b": 8.248, "c": 6.053, "beta": 118.09}, "sites": [["Rb", "2a", 0.1352, 0, 0.29], ["Ba", "2a", 0.4843, 0.2517, 0.9904], ["H", "2a", 0.0144, 0.281, 0.4591], ["Si", "2a", 0.1946, 0.5151, 0.3796], ["O", "2a", 0.0068, 0.1673, 0.6921], ["O", "2a", 0.0078, 0.3418, 0.3105], ["O", "2a", 0.3425, 0.5078, 0.2113], ["O", "2a", 0.3851, 0.5076, 0.6827]]}}, "notes_on_the_results": {"notes": ["Through its 6 O, Ba shares edges with 2 Ba, and corners with 6 Si. Through its 4 O, Si shares corners with 6 Ba. That count leaves out Rb.", "The formation energy is relative to bcc Rb, bcc Ba, H₂ molecules, diamond Si and O₂ molecules.", "No moments survive from a start with parallel spins.", "The band gap is direct, at Γ."]}, "run_times": {"relaxation_and_ground_state": ["The learned potential PET-MAD, first guess at the structure, which DFT may not use (16 atoms): 11 s on 4 vCPUs (Intel Xeon).", "r²SCAN single point, 2 runs (16 atoms): 17 s (48 k-points, spin-polarised) and 19 s (144 k-points) on 4 vCPUs (AMD EPYC).", "r²SCAN relaxation (16 atoms, 48 k-points, 6 steps): 38 s on 4 vCPUs (Intel Xeon Platinum 8259CL).", "r²SCAN single point with band energies, 2 runs (16 atoms, 48 k-points): 6 s (bands at 5 k-points) and 12 s (bands at 93 k-points) on 16 vCPUs (AMD EPYC).", "Together these used 10 vCPU-minutes."]}}